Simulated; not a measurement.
{"material": "amorphous Si₅₀Ca₂₉B₂₁ oxide", "nominal_atomic_percent": {"B": 8.06, "Ca": 11.13, "O": 61.61, "Si": 19.19}, "how_its_cells_were_made": "The learned potential PET-MAD-S 1.6 cooled 6 melts of about 99 atoms (starting temperature 3700 to 4400 K) at 100 to 120 K/ps, with its pressure corrected to DFT's, to 45% of their starting temperature, and then to 300 K in a few ps. VASP, in r²SCAN+rVV10 without spin, then relaxed each glass's atoms and volume at 0 K. Springs kept the hot anions from pairing. So fast a quench leaves more disorder than a real glass has, and the composition may really crystallise or unmix.", "cell": "Number 6 of 6. One cell's values scatter about the glass's.", "atoms_in_the_cell": {"B": 8, "Ca": 11, "O": 61, "Si": 19}, "structure": {"method": "A learned potential's quench, last relaxed in r²SCAN+rVV10 by our DFT code.", "cubic_cell_side_angstrom": 11.147, "positions_angstrom": {"B": [[4.38, 4.41, 8.58], [3.68, 0.59, 8.14], [3.89, 1.17, 4.21], [0.1, 4.22, 5.56], [6.55, 8.68, 3.49], [8.41, 7.6, 2.45], [8.1, 3.0, 7.25], [2.95, 3.75, 2.15]], "Ca": [[10.02, 4.61, 2.23], [4.34, 4.61, 0.08], [0.67, 0.26, 9.2], [1.39, 3.68, 10.64], [2.44, 2.93, 7.26], [10.98, 7.85, 3.36], [4.08, 1.04, 1.03], [8.54, 0.39, 8.75], [8.2, 9.99, 0.74], [5.82, 3.51, 3.12], [8.0, 6.09, 5.21]], "O": [[6.43, 0.24, 0.84], [3.29, 3.79, 9.21], [10.46, 10.6, 4.44], [10.2, 4.11, 4.52], [10.77, 2.9, 0.78], [5.83, 4.99, 4.85], [1.99, 8.22, 1.03], [0.65, 6.76, 7.69], [8.96, 3.05, 8.32], [8.15, 10.56, 5.73], [2.85, 2.93, 1.03], [3.68, 11.0, 4.57], [6.02, 6.33, 6.99], [0.77, 10.0, 2.41], [10.04, 7.12, 5.52], [0.25, 6.34, 1.72], [7.07, 8.34, 4.75], [7.04, 8.08, 2.38], [3.38, 10.2, 2.05], [8.69, 6.41, 3.0], [5.7, 3.74, 8.88], [8.17, 3.75, 6.11], [5.72, 2.8, 0.73], [4.63, 5.76, 9.17], [0.5, 7.24, 10.33], [5.63, 9.66, 3.38], [0.9, 3.0, 5.5], [9.93, 0.57, 10.56], [5.05, 8.23, 8.58], [3.4, 8.46, 4.01], [10.65, 4.31, 6.87], [8.15, 9.46, 9.64], [1.36, 7.85, 5.39], [0.9, 5.38, 5.37], [1.0, 1.25, 3.47], [5.8, 9.84, 6.6], [1.88, 10.84, 0.04], [4.61, 1.59, 7.86], [2.4, 0.8, 7.95], [10.2, 0.07, 7.21], [4.65, 1.53, 3.19], [9.3, 8.52, 2.03], [4.23, 4.43, 7.08], [7.11, 2.04, 7.33], [0.43, 2.61, 8.77], [7.11, 6.95, 9.33], [4.2, 10.55, 8.59], [9.57, 7.33, 8.84], [2.3, 5.64, 0.18], [3.71, 6.5, 5.67], [9.96, 0.63, 2.03], [10.68, 4.97, 9.36], [9.35, 1.64, 5.21], [8.08, 3.33, 3.42], [6.65, 1.45, 9.74], [1.88, 3.69, 3.1], [7.88, 8.37, 7.22], [4.0, 4.54, 2.34], [3.35, 8.92, 6.66], [8.29, 2.16, 0.61], [3.1, 2.09, 4.91]], "Si": [[10.95, 6.58, 9.06], [9.63, 0.12, 5.72], [1.96, 9.81, 1.25], [4.03, 9.84, 3.5], [5.95, 2.22, 8.49], [1.29, 6.79, 0.57], [6.78, 1.7, 0.27], [11.1, 0.1, 3.08], [10.5, 3.69, 8.32], [9.84, 1.61, 0.66], [2.97, 7.9, 5.46], [8.17, 8.1, 8.82], [7.23, 9.31, 6.09], [1.69, 2.54, 4.19], [4.93, 5.49, 6.05], [5.71, 6.77, 8.54], [0.34, 6.73, 6.08], [4.59, 9.37, 7.58], [8.91, 3.12, 4.74]]}}, "density": {"method": "The volume that VASP's r²SCAN+rVV10 gave after the learned potential's quench.", "known_error": "It was 4% from the measured density (root mean square) in 45 oxide glasses and dense films.", "g_per_cm3": 2.44}, "thermal_conductivity": {"method": "Calculated by the harmonic theory of Allen and Feldman, in r²SCAN+rVV10 without spin, by our plane-wave PAW DFT code. That relaxed the cell's atoms again at its volume, to 0.003 eV/Å, and found its force constants by perturbation theory, at 500 eV and Γ. They were interpolated to 4×4×4 wavevectors, with the long-ranged forces of the Born charges. A mode's diffusivity sums its couplings to the others by the heat flux, and we gave that sum's delta function a Gaussian's standard deviation of 1.4 meV, which is four spacings of the lower half of the modes. The modes have Bose–Einstein statistics, and the structure is frozen at every temperature. Anharmonicity, the long free paths of sound waves, any electrons' heat and a film's interfaces are left out.", "known_error": "It usually reads low, and it failed its check on films. For about 55 bulk oxide glasses at room temperature, it gave a median 0.8 of the measured value, and 0.65 to 1.1 for eight in ten. About a quarter of those were measured as diffusivities, which we multiplied by our own heat capacities. For 19 oxide and nitride films the median was 0.8 too, but that range was 0.5 to 1.6, and it predicted the changes between one laboratory's films no better than assuming none. In–Zn and In–Ga–Zn oxides read 0.45 to 0.75, and no oxide of Hf or Zr could be checked. Other temperatures are nearly unchecked, and the cold values can be much lower still, as Si₃N₄'s was at 100 K.", "at_300_k_w_per_m_k": 0.784, "along_x_y_and_z_at_300_k_w_per_m_k": [0.839, 0.794, 0.72], "by_temperature_w_per_m_k": {"100 K": 0.43, "150 K": 0.575, "200 K": 0.67, "250 K": 0.736, "300 K": 0.784, "400 K": 0.85, "500 K": 0.891, "600 K": 0.918}}, "dielectric_response": {"method": "Perturbation theory in r²SCAN+rVV10 by our DFT code, on a shifted 2×2×2 mesh, with the ions' part from the harmonic modes at Γ. One soft mode can dominate that part in a cell.", "known_error": "These weren't themselves checked against measurements. In 356 oxide cells both constants were a median 2% above those of a method in VASP, whose static constant erred by about 25% against measured oxides. That one was 1.6 to 1.8 times too high for five of nine films with much La or Zr, and only 0.4 to 0.6 of the four highest measured constants, those of Nb₂O₅, SrTa₂O₆, LaLuO₃ and a bismuth borate.", "electronic_dielectric_constant": 2.4, "static_dielectric_constant": 6.37, "mean_born_charges_e": {"B": 2.13, "Ca": 2.32, "O": -1.68, "Si": 3.16}}, "run_times": ["r²SCAN+rVV10 relaxation, perturbation theory with a field and Allen–Feldman sums in our DFT code (99 atoms): 429 s on 16 vCPUs (AMD EPYC)."]}